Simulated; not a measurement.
{"formula": "TiN", "space_group": "Fm-3m", "property": "the optical frequencies, with the atoms that move in each", "method": {"name": "lattice dynamics at Γ, starting from the crystal as relaxed in rVV10", "program": "VASP 6.6.1", "run_in": "rVV10", "as_run": ["VASP calculated the vibrations at Γ from displacements in rVV10, for the relaxed crystal."], "in_general": "The harmonic frequencies at the zone centre of the primitive cell are calculated in the ground state's own method and magnetic order, for a metal or an insulator. They leave out the longitudinal shift, anharmonicity and the rest of the zone, so they can't show that a crystal is stable. Against 15 or more crystals' measurements, r²SCAN's and HSE06's highest frequency was typically 2 or 3% off, more if soft. Our DFT code gives the force constants, or VASP the forces on displaced atoms, from which our own scripts take them. The scripts impose the crystal's symmetry and the acoustic sum rule, and find the modes."}, "notes": ["VASP calculated the vibrations at Γ from displacements in rVV10, for the relaxed crystal."], "values": {"lowest_optical_vibration_at_Γ_in_cm⁻¹": 496, "highest_vibration_at_Γ_without_the_longitudinal_shift_in_cm⁻¹": 496}, "structure": {"cell": {"a": 4.274}, "sites": [["Ti", "4a", 0, 0, 0], ["N", "4b", 0.5, 0.5, 0.5]], "relaxed_in": "rVV10", "starting_structure": "a measured one from the Crystallography Open Database"}, "notes_on_the_results": {"notes": ["Optical vibrations at Γ in cm⁻¹: 496 (×3). Its kinetic energy is 77% N and 23% Ti.", "Each element's frequency in cm⁻¹, if one of its atoms moved in every primitive cell, all in step, with the other atoms held, as a root mean square over sites and directions: Ti 236 and N 436. That leaves out the forces between an atom and its own copies, the nearest 3.0 Å away, so an atom that moved alone could be far faster. The root mean square of all the frequencies at Γ, with the three acoustic ones as zero, is 350 cm⁻¹."]}, "run_times": {"this_calculation": ["VASP, rVV10 forces in one displaced cell for Γ phonons, 2 runs (2 atoms, 22×22×22 k-mesh): 69 s each on 16 vCPUs (Intel Xeon)."]}}